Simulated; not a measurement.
{"material": "amorphous Si₈₄Ba₆B₅Y₅ oxynitride with 22% N", "nominal_atomic_percent": {"B": 1.85, "Ba": 2.22, "N": 13.86, "O": 49.14, "Si": 31.08, "Y": 1.85}, "how_its_cells_were_made": "The learned potential PET-MAD-S 1.6 cooled 6 melts of about 99 atoms (starting temperature 4300 to 4500 K) at 120 K/ps, with its pressure corrected to DFT's, to 45% of their starting temperature, and then to 300 K in a few ps. VASP, in r²SCAN+rVV10 without spin, then relaxed each glass's atoms and volume at 0 K. Springs kept the hot anions from pairing. So fast a quench leaves more disorder than a real glass has, and the composition may really crystallise or unmix.", "cell": "Number 2 of 6. One cell's values scatter about the glass's.", "atoms_in_the_cell": {"B": 2, "Ba": 2, "N": 14, "O": 49, "Si": 31, "Y": 2}, "structure": {"method": "A learned potential's quench, last relaxed in r²SCAN+rVV10 by our DFT code.", "cubic_cell_side_angstrom": 11.507, "positions_angstrom": {"B": [[4.97, 0.75, 2.09], [8.44, 2.92, 1.7]], "Ba": [[9.83, 0.85, 4.5], [8.55, 6.36, 7.18]], "N": [[1.3, 4.81, 9.72], [11.15, 10.96, 8.17], [1.0, 0.9, 6.71], [1.4, 3.97, 7.01], [1.68, 7.42, 2.77], [7.73, 10.58, 0.53], [2.41, 10.04, 10.35], [2.0, 0.7, 0.66], [1.98, 6.77, 5.47], [8.36, 3.07, 7.19], [9.64, 3.63, 1.44], [11.08, 2.52, 8.52], [2.06, 6.63, 7.85], [0.08, 4.08, 2.86]], "O": [[0.08, 8.67, 9.53], [3.91, 5.51, 9.69], [6.53, 8.28, 4.45], [5.99, 5.24, 8.14], [1.58, 9.4, 6.81], [11.25, 1.4, 2.23], [0.39, 3.24, 0.23], [5.27, 7.59, 8.88], [4.54, 10.04, 8.43], [10.0, 8.72, 7.46], [2.91, 3.29, 11.4], [8.85, 8.16, 0.14], [6.47, 5.93, 3.18], [9.75, 10.83, 2.43], [1.45, 1.06, 9.52], [6.43, 6.04, 10.67], [3.77, 4.94, 6.55], [6.48, 8.85, 6.99], [1.71, 5.61, 0.67], [7.23, 1.6, 5.09], [8.37, 1.56, 1.57], [3.92, 0.43, 10.15], [8.99, 9.7, 9.56], [5.98, 10.77, 5.25], [4.47, 1.69, 1.27], [1.56, 2.64, 4.66], [6.2, 8.48, 1.44], [10.49, 4.75, 7.9], [0.8, 8.37, 0.51], [2.36, 7.44, 10.28], [10.77, 2.85, 5.94], [10.44, 10.49, 11.4], [8.94, 5.66, 2.91], [9.67, 7.57, 5.22], [2.6, 4.95, 3.82], [11.01, 10.17, 5.52], [5.17, 1.1, 3.43], [7.34, 3.62, 2.24], [7.49, 11.37, 3.25], [10.9, 6.34, 1.46], [5.3, 11.0, 1.69], [5.3, 9.75, 10.88], [4.18, 7.03, 3.9], [5.82, 3.47, 6.2], [7.88, 4.15, 4.79], [8.44, 9.89, 5.57], [3.92, 8.28, 6.66], [2.36, 2.8, 2.34], [5.98, 6.1, 5.72]], "Si": [[6.12, 9.93, 0.77], [5.05, 8.68, 7.74], [5.7, 6.89, 4.31], [2.92, 2.08, 1.01], [7.63, 4.78, 3.34], [11.17, 2.86, 1.64], [6.39, 0.48, 4.25], [1.59, 4.24, 11.32], [2.23, 5.45, 6.59], [8.37, 11.44, 1.86], [4.13, 10.34, 9.97], [2.43, 6.11, 9.4], [0.56, 10.68, 6.71], [0.91, 2.56, 6.1], [1.38, 8.69, 10.51], [6.87, 9.45, 5.52], [5.33, 4.92, 6.68], [0.35, 1.0, 8.38], [5.42, 6.07, 9.46], [2.56, 6.61, 3.86], [0.96, 6.93, 1.4], [0.43, 4.08, 8.46], [9.02, 9.7, 11.22], [10.32, 5.06, 2.24], [9.83, 9.0, 5.84], [10.41, 9.56, 8.81], [1.66, 3.72, 3.43], [9.95, 3.21, 7.37], [2.34, 0.26, 10.61], [7.35, 3.02, 5.91], [2.32, 7.92, 6.7]], "Y": [[0.22, 10.86, 1.46], [7.39, 6.89, 0.9]]}}, "density": {"method": "The volume that VASP's r²SCAN+rVV10 gave after the learned potential's quench.", "known_error": "It was 4% from the measured density (root mean square) in 45 oxide glasses and dense films.", "g_per_cm3": 2.53}, "thermal_conductivity": {"method": "Calculated by the harmonic theory of Allen and Feldman, in r²SCAN+rVV10 without spin, by our plane-wave PAW DFT code. That relaxed the cell's atoms again at its volume, to 0.003 eV/Å, and found its force constants by perturbation theory, at 500 eV and Γ. They were interpolated to 4×4×4 wavevectors, with the long-ranged forces of the Born charges. A mode's diffusivity sums its couplings to the others by the heat flux, and we gave that sum's delta function a Gaussian's standard deviation of 1.6 meV, which is four spacings of the lower half of the modes. The modes have Bose–Einstein statistics, and the structure is frozen at every temperature. Anharmonicity, the long free paths of sound waves, any electrons' heat and a film's interfaces are left out.", "known_error": "It usually reads low, and it failed its check on films. For about 55 bulk oxide glasses at room temperature, it gave a median 0.8 of the measured value, and 0.65 to 1.1 for eight in ten. About a quarter of those were measured as diffusivities, which we multiplied by our own heat capacities. For 19 oxide and nitride films the median was 0.8 too, but that range was 0.5 to 1.6, and it predicted the changes between one laboratory's films no better than assuming none. In–Zn and In–Ga–Zn oxides read 0.45 to 0.75, and no oxide of Hf or Zr could be checked. Other temperatures are nearly unchecked, and the cold values can be much lower still, as Si₃N₄'s was at 100 K.", "at_300_k_w_per_m_k": 0.734, "along_x_y_and_z_at_300_k_w_per_m_k": [0.732, 0.761, 0.709], "by_temperature_w_per_m_k": {"100 K": 0.343, "150 K": 0.49, "200 K": 0.596, "250 K": 0.674, "300 K": 0.734, "400 K": 0.816, "500 K": 0.868, "600 K": 0.901}}, "dielectric_response": {"method": "Perturbation theory in r²SCAN+rVV10 by our DFT code, on a shifted 2×2×2 mesh, with the ions' part from the harmonic modes at Γ. One soft mode can dominate that part in a cell.", "known_error": "These weren't themselves checked against measurements. In 356 oxide cells both constants were a median 2% above those of a method in VASP, whose static constant erred by about 25% against measured oxides. That one was 1.6 to 1.8 times too high for five of nine films with much La or Zr, and only 0.4 to 0.6 of the four highest measured constants, those of Nb₂O₅, SrTa₂O₆, LaLuO₃ and a bismuth borate.", "electronic_dielectric_constant": 2.48, "static_dielectric_constant": 5.27, "mean_born_charges_e": {"B": 2.19, "Ba": 2.55, "N": -2.0, "O": -1.74, "Si": 3.12, "Y": 3.39}}, "run_times": ["r²SCAN+rVV10 relaxation, perturbation theory with a field and Allen–Feldman sums in our DFT code (100 atoms): 862 s on 16 vCPUs (Intel Xeon)."]}